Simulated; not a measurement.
{"formula": "CuAlW2O8", "space_group": "P2/c", "property": "band gap under pressure", "method": {"name": "r²SCAN, from cells of slightly less and more volume with the shape and atoms relaxed, at 0 K", "program": "dft", "known_error": "In our tests of r²SCAN on nine mostly stiff crystals without moments, the gap's dE/d ln V was on average 1.0 eV from the measured one and its dE/dP 7 meV per GPa, though a soft crystal's error per GPa can be many times that."}, "notes": ["The slopes leave out spin–orbit coupling, which can change them.", "The remaining notes are on the crystal's structure and ground state.", "r²SCAN binds monovalent Cu in oxides too weakly against divalent Cu and the metal, by about 0.1 eV for each Cu atom in our test against measurement. So it makes Cu₂O unstable against CuO and Cu, though the real one is stable.", "r²SCAN puts Cu's and Ag's filled d levels too high, so such a compound's gap is typically 0.8 to 1.5 eV too narrow, and can close."], "values": {"gap_slope_with_pressure_meV_per_GPa": -9.3, "gap_slope_with_log_volume_eV": 1.75, "least_direct_gap_slope_with_log_volume_eV": 1.76, "hydrostatic_bulk_modulus_GPa": 188}, "structure": {"cell": {"a": 4.919, "b": 5.613, "c": 10.245, "beta": 118.39}, "sites": [["Cu", "2e", 0, 0.1536, 0.25], ["Al", "2f", 0.5, 0.8307, 0.25], ["W", "4g", 0.2629, 0.3211, 0.006], ["O", "4g", 0.1929, 0.3865, 0.6111], ["O", "4g", 0.2469, 0.0948, 0.1272], ["O", "4g", 0.2894, 0.1475, 0.8626], ["O", "4g", 0.3213, 0.3861, 0.3845]], "relaxed_in": "r²SCAN", "starting_structure": "a calculated one from the Materials Project"}, "ground_state": {"method": "r²SCAN", "program": "dft", "energy_above_hull_meV_per_atom": 37, "band_gap_eV": 0.89, "band_gap_with_spin_orbit_eV": 0.88, "magnetic_order": "none"}, "notes_on_the_results": {"notes": ["With 2% less and more volume (steps of 0.02 in ln V), and the shape and atoms relaxed, the pressure changes by +3.96 and −3.57 GPa, which is a bulk modulus of 188 GPa. Each 1% of volume changes a by 0.29%, b by 0.34% and c by 0.29%, and the angles too.", "The r²SCAN gap changes by −34 meV when squeezed and by +36 meV when stretched, so dE/d ln V is 1.75 eV and dE/dP is −9.3 meV per GPa.", "The least direct gap changes by −36 meV when squeezed and by +35 meV when stretched, so its dE/d ln V is 1.76 eV and its dE/dP is −9.3 meV per GPa."]}, "run_times": {"this_property": ["r²SCAN relaxation in a fixed cell, 7 runs (24 atoms, 150 k-points): from 33 s (3 steps) to 90 s (6 steps) on 16 vCPUs (Intel Xeon), summing to 6.0 min.", "r²SCAN single point with band energies, 3 runs (24 atoms, bands at 45 k-points): from 6 s to 10 s (both of those: 100 k-points) on 16 vCPUs (AMD EPYC), summing to 22 s.", "Together these used 1.7 vCPU-hours."]}}